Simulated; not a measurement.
{"material": "amorphous Y₀.₇P₀.₃O₁.₈ on monolayer WSe₂", "family": "amorphous insulators on monolayer channels", "design": {"channel": "WSe2", "host": "Y", "guest": "P", "share": 0.3, "nitrogen": 0}, "what": "one cell of amorphous Y₀.₇P₀.₃O₁.₈", "formula": "Y25O65P11", "method": "Quenched from the melt with the learned potential PET-MAD, which also gave the vibrations, and relaxed with its cell in r²SCAN (our DFT code). The gap with vibrations is from one snapshot, so its difference from the gap at rest is noisy. A gap is at Γ. It passes over one filled level for every 20 anions, and up to as many empty ones that are spread over fewer than ten atoms. The optical permittivity is from r²SCAN in VASP.", "check_against_measurements": {"summary": "This method failed its check, against 20 barriers for holes by photoemission on MoS₂ and WS₂ of one or more layers. A change of insulator was 1.31 eV off (root mean square), where 0.5 was allowed and predicting no change gives 1.28. The values were 1.0 eV off, and the worst, one each of TiO₂ and ZnO, 2.5 eV. Three changes of channel on silica were 0.95 eV off, against 0.57. Six conduction edges by internal photoemission were from 0.4 eV too low to 1.4 eV too high. These figures are from before hydrogen was tethered to the anions in the melt. The channel's gap, which the barrier for electrons subtracts, is unchecked, as are the density, the permittivity and the bonds.", "properties": {}}, "caveats": ["By our own rule, a cell is partly crystallised if its cations' strongest Bragg peak is over half a perfect crystal's. Glassy ones have 0.15 to 0.4 of it, and some lie between.", "The hybrid's gaps of these glasses can miss those of real films by about 2 eV either way. Silica's is 9.9 eV against a measured 8.9 (Afanas'ev and Stesmans, 2000)."], "quench_ps": 13.8, "partly_crystallised": false, "density_g_cm3": 4.163, "optical_permittivity_zz": 3.102, "gap_ev": {"r2scan": 4.983, "hse06": 6.031, "dielectric_dependent_pbe0": 7.452, "dielectric_dependent_pbe0_with_vibrations": 7.318}, "cations": {"P": {"anions_around": 4.0, "median_bond_angstrom": 1.537}, "Y": {"anions_around": 6.68, "median_bond_angstrom": 2.323}}, "largest_force_left_ev_angstrom": 0.026, "structure_from_learned_potential": {"lattice_angstrom": [[11.31, 0.0, 0.0], [0.0, 11.31, 0.0], [0.0, 0.0, 11.31]], "sites_fractional": [["P", 0.2664, 0.9663, 0.8606], ["P", 0.5524, 0.5396, 0.2273], ["O", 0.8613, 0.4157, 0.3106], ["Y", 0.8722, 0.8988, 0.2233], ["Y", 0.1917, 0.5108, 0.0153], ["O", 0.4771, 0.1767, 0.7948], ["O", 0.0708, 0.6175, 0.8902], ["Y", 0.0658, 0.7736, 0.0203], ["O", 0.3104, 0.4169, 0.7465], ["O", 0.7057, 0.5892, 0.7303], ["P", 0.3896, 0.3416, 0.1709], ["O", 0.397, 0.1502, 0.4793], ["O", 0.0083, 0.1259, 0.614], ["Y", 0.385, 0.2624, 0.6507], ["Y", 0.33, 0.9731, 0.5541], ["Y", 0.7793, 0.094, 0.003], ["Y", 0.8878, 0.5306, 0.7767], ["O", 0.7384, 0.9249, 0.0812], ["O", 0.2332, 0.6993, 0.0692], ["O", 0.5718, 0.7129, 0.9237], ["P", 0.7403, 0.0807, 0.4431], ["O", 0.0723, 0.9114, 0.1611], ["O", 0.9983, 0.2107, 0.9642], ["O", 0.6991, 0.2008, 0.8273], ["O", 0.1704, 0.0131, 0.4165], ["O", 0.75, 0.1027, 0.5749], ["O", 0.0013, 0.4268, 0.0367], ["O", 0.2865, 0.6334, 0.6983], ["P", 0.0691, 0.2444, 0.5822], ["O", 0.7978, 0.6082, 0.4601], ["Y", 0.5889, 0.7573, 0.7034], ["Y", 0.5248, 0.2614, 0.3862], ["O", 0.1823, 0.5103, 0.209], ["Y", 0.4118, 0.749, 0.0345], ["Y", 0.2463, 0.8931, 0.2631], ["O", 0.4547, 0.4664, 0.1489], ["O", 0.5748, 0.4666, 0.3384], ["O", 0.3518, 0.5683, 0.9049], ["O", 0.2681, 0.085, 0.2024], ["Y", 0.8974, 0.2359, 0.2819], ["Y", 0.1045, 0.7253, 0.7252], ["O", 0.5097, 0.6569, 0.5192], ["O", 0.1691, 0.5256, 0.436], ["O", 0.7207, 0.795, 0.5431], ["Y", 0.8402, 0.2292, 0.6973], ["O", 0.7958, 0.572, 0.9545], ["O", 0.203, 0.231, 0.573], ["O", 0.3825, 0.9088, 0.9065], ["O", 0.0044, 0.5939, 0.307], ["O", 0.4894, 0.552, 0.7373], ["Y", 0.4075, 0.0652, 0.0712], ["O", 0.8975, 0.7283, 0.1193], ["Y", 0.0234, 0.9456, 0.5177], ["Y", 0.6172, 0.524, 0.9025], ["O", 0.7344, 0.7726, 0.3253], ["O", 0.2396, 0.0631, 0.9552], ["Y", 0.2131, 0.1978, 0.358], ["O", 0.0256, 0.337, 0.6682], ["O", 0.8702, 0.0392, 0.8253], ["P", 0.3579, 0.5404, 0.7707], ["O", 0.8645, 0.0388, 0.3947], ["O", 0.9915, 0.6041, 0.6361], ["O", 0.7165, 0.2012, 0.3784], ["O", 0.5556, 0.3413, 0.9205], ["O", 0.8264, 0.3004, 0.0739], ["O", 0.2003, 0.7044, 0.3225], ["O", 0.3468, 0.3411, 0.3006], ["P", 0.8693, 0.9082, 0.7931], ["Y", 0.6379, 0.5047, 0.5585], ["Y", 0.8627, 0.5335, 0.1606], ["O", 0.7408, 0.8607, 0.7916], ["O", 0.3657, 0.8462, 0.4072], ["O", 0.6405, 0.0001, 0.4035], ["O", 0.6582, 0.5449, 0.1425], ["O", 0.8988, 0.081, 0.1518], ["O", 0.579, 0.1262, 0.9852], ["O", 0.8068, 0.4009, 0.6098], ["O", 0.2774, 0.0223, 0.7388], ["O", 0.9204, 0.8011, 0.4312], ["O", 0.0781, 0.23, 0.2304], ["Y", 0.7537, 0.7636, 0.983], ["P", 0.5746, 0.2149, 0.8791], ["P", 0.1393, 0.5821, 0.3134], ["Y", 0.9528, 0.4817, 0.4815], ["O", 0.0273, 0.2792, 0.4548], ["O", 0.9232, 0.8355, 0.8965], ["O", 0.4971, 0.6615, 0.2401], ["O", 0.482, 0.2413, 0.1714], ["O", 0.2991, 0.3347, 0.0735], ["O", 0.8765, 0.3545, 0.8621], ["Y", 0.5537, 0.8206, 0.415], ["P", 0.7979, 0.7428, 0.4439], ["O", 0.5216, 0.3503, 0.5544], ["P", 0.9282, 0.324, 0.9847], ["O", 0.9455, 0.877, 0.686], ["Y", 0.0946, 0.1011, 0.0979], ["Y", 0.307, 0.6805, 0.497], ["O", 0.4883, 0.8817, 0.6055], ["O", 0.182, 0.8239, 0.5753], ["O", 0.4113, 0.8963, 0.1525], ["O", 0.1662, 0.8731, 0.8633]]}, "structure_after_r2scan": {"lattice_angstrom": [[11.176, -0.091, -0.34], [-0.091, 11.579, 0.239], [-0.34, 0.239, 11.122]], "sites_fractional": [["P", 0.2728, 0.9692, 0.8641], ["P", 0.5556, 0.5401, 0.2341], ["O", 0.8592, 0.4122, 0.3143], ["Y", 0.8764, 0.8974, 0.2256], ["Y", 0.196, 0.5195, 0.0082], ["O", 0.4503, 0.1854, 0.8537], ["O", 0.0611, 0.6389, 0.8966], ["Y", 0.0805, 0.7742, 0.0367], ["O", 0.3119, 0.4076, 0.7208], ["O", 0.715, 0.5809, 0.7371], ["P", 0.3856, 0.3476, 0.1794], ["O", 0.3949, 0.1448, 0.489], ["O", 0.9995, 0.119, 0.6119], ["Y", 0.3817, 0.2432, 0.6658], ["Y", 0.3382, 0.9643, 0.5591], ["Y", 0.7833, 0.066, 0.9847], ["Y", 0.9039, 0.5355, 0.7998], ["O", 0.7324, 0.9103, 0.0808], ["O", 0.2612, 0.698, 0.0562], ["O", 0.5773, 0.7088, 0.9231], ["P", 0.7316, 0.0789, 0.4236], ["O", 0.0758, 0.9241, 0.1546], ["O", 0.9587, 0.1978, 0.9452], ["O", 0.6737, 0.1823, 0.82], ["O", 0.1687, 0.015, 0.4173], ["O", 0.7261, 0.1146, 0.5533], ["O", 0.0341, 0.4079, 0.9467], ["O", 0.2916, 0.6231, 0.6893], ["P", 0.0602, 0.2354, 0.58], ["O", 0.7925, 0.6099, 0.4729], ["Y", 0.5966, 0.7472, 0.7005], ["Y", 0.5294, 0.2566, 0.4046], ["O", 0.0998, 0.5538, 0.1751], ["Y", 0.4358, 0.766, 0.0494], ["Y", 0.2476, 0.9125, 0.2662], ["O", 0.4487, 0.4727, 0.1574], ["O", 0.5771, 0.4684, 0.351], ["O", 0.3527, 0.5385, 0.8952], ["O", 0.2718, 0.0957, 0.2024], ["Y", 0.895, 0.2409, 0.2681], ["Y", 0.1178, 0.7199, 0.7234], ["O", 0.5061, 0.6589, 0.5196], ["O", 0.1995, 0.5356, 0.3953], ["O", 0.7221, 0.7954, 0.542], ["Y", 0.8206, 0.2252, 0.6905], ["O", 0.8093, 0.5741, 0.9702], ["O", 0.1963, 0.2264, 0.5805], ["O", 0.3955, 0.9262, 0.9205], ["O", 0.9896, 0.6012, 0.3453], ["O", 0.4952, 0.5387, 0.7356], ["Y", 0.4136, 0.0758, 0.0763], ["O", 0.9093, 0.7334, 0.1301], ["Y", 0.0256, 0.9462, 0.5238], ["Y", 0.6263, 0.5227, 0.9096], ["O", 0.736, 0.7726, 0.3237], ["O", 0.2346, 0.0601, 0.9534], ["Y", 0.2121, 0.1976, 0.3624], ["O", 0.0115, 0.3245, 0.6605], ["O", 0.8503, 0.0355, 0.7884], ["P", 0.3615, 0.5233, 0.7601], ["O", 0.8576, 0.033, 0.3966], ["O", 0.002, 0.5896, 0.6459], ["O", 0.7108, 0.1919, 0.3436], ["O", 0.5842, 0.3415, 0.9349], ["O", 0.8704, 0.3419, 0.0802], ["O", 0.1707, 0.7267, 0.2971], ["O", 0.3509, 0.3396, 0.3116], ["P", 0.8796, 0.9081, 0.7947], ["Y", 0.6267, 0.4998, 0.5676], ["Y", 0.8726, 0.536, 0.1704], ["O", 0.7618, 0.8357, 0.7914], ["O", 0.3635, 0.8428, 0.4104], ["O", 0.6298, 0.9973, 0.3854], ["O", 0.6592, 0.5435, 0.1501], ["O", 0.8935, 0.08, 0.1462], ["O", 0.6025, 0.1345, 0.0178], ["O", 0.7849, 0.3854, 0.5878], ["O", 0.2857, 0.0263, 0.7382], ["O", 0.9231, 0.8001, 0.4439], ["O", 0.0779, 0.2303, 0.2214], ["Y", 0.7659, 0.7597, 0.9853], ["P", 0.5769, 0.2161, 0.9039], ["P", 0.1167, 0.6037, 0.3037], ["Y", 0.9345, 0.4682, 0.494], ["O", 0.0228, 0.273, 0.4474], ["O", 0.9317, 0.8814, 0.9256], ["O", 0.5057, 0.6618, 0.242], ["O", 0.4771, 0.2523, 0.1728], ["O", 0.2827, 0.3499, 0.0859], ["O", 0.8374, 0.3558, 0.8518], ["Y", 0.5535, 0.8195, 0.4044], ["P", 0.7987, 0.7409, 0.4493], ["O", 0.5197, 0.3366, 0.5722], ["P", 0.927, 0.325, 0.9599], ["O", 0.9646, 0.8687, 0.7027], ["Y", 0.0903, 0.1076, 0.0888], ["Y", 0.3069, 0.6793, 0.49], ["O", 0.4993, 0.8795, 0.6088], ["O", 0.1864, 0.8234, 0.5744], ["O", 0.4204, 0.9077, 0.1688], ["O", 0.182, 0.8681, 0.8617]]}, "run_times": ["r²SCAN and HSE06 on the channel in our DFT code, 2 runs (3 to 12 atoms): 24 to 45 s each on 16 vCPUs (AMD EPYC, Intel Xeon).", "melt, quench and vibrations of the glass with PET-MAD, 6 runs (101 atoms): 1,452 to 2,289 s each on 4 vCPUs (AMD EPYC).", "r²SCAN relaxation of the glass in our DFT code, 6 runs (101 atoms): 129 to 437 s each on 16 vCPUs (AMD EPYC).", "levels of the glass in our DFT code, once with HSE06 and twice with dielectric-dependent PBE0, 6 runs (101 atoms): 184 to 382 s each on 16 vCPUs (AMD EPYC).", "melt and quench of the film with PET-MAD, 16 runs (135 atoms): 2,142 to 3,860 s each on 4 vCPUs (AMD EPYC).", "relaxation of the sheet on the film with PET-MAD and D3, 16 runs (171 atoms): 523 to 756 s each on 4 vCPUs (AMD EPYC).", "r²SCAN+rVV10 relaxation of the stack in our DFT code, 16 runs (171 atoms): 76 to 296 s each on 16 vCPUs (AMD EPYC, Intel Xeon)."]}